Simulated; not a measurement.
{"formula": "Na2Cu2TiTe4", "space_group": "C2/m", "property": "Bader charges", "method": {"name": "r²SCAN+rVV10, with Bader's analysis of the density", "program": "our DFT code", "known_error": "In our tests on over 100 crystals, our DFT code's and VASP's mean charges of an element differed by 0.01 e in the median, and by about 0.3 e at most, in perchlorates, where our DFT code's match a calculation with all the electrons."}, "notes": ["Sites are numbered by element in the order of the structure's list, and are given only where an element's atoms differ by 0.05 e or more.", "A Bader charge is not an oxidation state: in a salt it's usually smaller, and in an alloy it also counts how the atoms share the space.", "Our own script averages the atoms' charges, and gives any maximum of the density on a bond between two like atoms of a non-metal or metalloid to those atoms.", "Electrons between the atoms, as in an electride, count as an atom's unless the density has a maximum there.", "The values leave out spin–orbit coupling."], "caution": "The crystal's structure or ground state is in some doubt; see the notes after the results.", "structure": {"cell": {"a": 15.122, "b": 4.008, "c": 7.825, "beta": 113.08}, "sites": [["Na", "4i", 0.1324, 0, 0.5718], ["Cu", "4i", 0.3087, 0, 0.0114], ["Ti", "2a", 0, 0, 0], ["Te", "4i", 0.2009, 0, 0.2072], ["Te", "4i", 0.488, 0, 0.2421]], "relaxed_in": "r²SCAN+rVV10", "starting_structure": "a calculated one from the Alexandria database"}, "values": {"mean_charges_e": {"Na": 0.86, "Cu": 0.17, "Ti": 1.53, "Te": -0.9}, "charges_of_unlike_sites_e": {"Te1": -0.79, "Te2": -1.01}, "mean_basin_volumes_Å3": {"Na": 10.1, "Cu": 14.6, "Ti": 11.4, "Te": 39.3}}, "ground_state": {"method": "r²SCAN+rVV10", "program": "our DFT code", "energy_above_hull_meV_per_atom": 23, "magnetic_order": "antiferromagnetic", "kind_of_order_is_decided_in_this_method": false}, "notes_on_the_results": {"notes": ["The remaining notes are on the crystal's structure and ground state.", "The magnetic order is undecided, since the lowest states are too close to rank with confidence. DFT often gives a metal weak moments that the real one lacks, so this one's may not be real.", "The ground state's bands, in r²SCAN+rVV10, touch or overlap only slightly, and that functional can close a real gap."]}, "run_times": {"this_property": ["Our DFT code, r²SCAN+rVV10 single point with Bader charges (18 atoms, 216 k-points, spin-polarised): 1.9 min on 16 vCPUs (Intel Xeon)."]}}